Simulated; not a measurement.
{"formula": "ZnGaAlTe4", "space_group": "I-4", "property": "Seebeck coefficient against doping and temperature", "of": {"carriers": "electrons"}, "method": {"name": "Boltzmann equation at a constant relaxation time, on r²SCAN's bands with spin–orbit coupling and without rVV10", "program": "The DFT code and BoltzTraP2 26.3.1", "known_error": "In our only tests with gaps over 1 eV in r²SCAN, on three oxides and TiCoSb, whose gaps reach 2.2 eV, it fell short of all 14 measured coefficients, typically by a third."}, "notes": ["Each mass is that of one parabolic band with as many electrons and the same conductivity or Seebeck coefficient.", "The values without an axis are for grains of all orientations side by side.", "While one sign of carrier conducts, the coefficient depends on how the relaxation time changes with energy, and not on its length. The second set of values has scattering in proportion to the density of states, which in doped crystals missed measurements by more, nearly always falling short, and sometimes had the wrong sign.", "Doping only moves the Fermi level in the static crystal's bands, which is crude at 10²¹ per cm³. Phonon drag and polarons are left out, and whether the crystal can be so doped or so heated isn't calculated.", "The remaining notes are on the crystal's structure and ground state.", "The gap in r²SCAN+rVV10 is typically 20 to 30% too narrow, by our tests.", "With spin–orbit coupling a gap in r²SCAN+rVV10 is usually too narrow, so it needn't be nearer the real one than the gap without."], "caution": "Some of these results are doubtful; see the notes after them.", "values": {"net_doping_per_cm3": [1e+18, 1e+19, 1e+20, 1e+21], "seebeck_coefficient_microvolt_per_K": {"300 K": [-378, -190, -61, -31], "600 K": [-477, -283, -126, -65], "900 K": [-551, -357, -187, -96]}, "seebeck_coefficient_with_scattering_by_density_of_states_microvolt_per_K": {"300 K": [-328, -144, -25, 11], "600 K": [-414, -220, -58, 13], "900 K": [-468, -272, -94, 6]}, "seebeck_coefficient_by_axis_microvolt_per_K": {"a": {"300 K": [-378, -191, -61, -34], "600 K": [-478, -284, -127, -71], "900 K": [-554, -359, -191, -103]}, "c": {"300 K": [-377, -190, -61, -22], "600 K": [-475, -282, -123, -48], "900 K": [-544, -350, -178, -75]}}, "conductivity_over_relaxation_time_1e18_per_ohm_m_s": {"300 K": [0.065, 0.63, 5.3, 35], "600 K": [0.058, 0.57, 5.0, 34], "900 K": [0.051, 0.5, 4.6, 31]}, "conductivity_over_relaxation_time_by_axis_1e18_per_ohm_m_s": {"a": {"300 K": [0.069, 0.67, 5.7, 40], "600 K": [0.062, 0.61, 5.4, 38], "900 K": [0.055, 0.54, 4.9, 36]}, "c": {"300 K": [0.056, 0.55, 4.5, 27], "600 K": [0.05, 0.49, 4.3, 25], "900 K": [0.043, 0.43, 3.8, 22]}}, "undoped_seebeck_coefficient_microvolt_per_K": {"600 K": -104, "900 K": -49}, "undoped_seebeck_coefficient_with_scattering_by_density_of_states_microvolt_per_K": {"600 K": -694, "900 K": -452}, "undoped_seebeck_coefficient_by_axis_microvolt_per_K": {"a": {"600 K": -148, "900 K": -85}, "c": {"600 K": -6, "900 K": 33}}, "undoped_conductivity_over_relaxation_time_1e18_per_ohm_m_s": {"600 K": 1.8e-05, "900 K": 0.002}, "undoped_conductivity_over_relaxation_time_by_axis_1e18_per_ohm_m_s": {"a": {"600 K": 1.9e-05, "900 K": 0.0021}, "c": {"600 K": 1.7e-05, "900 K": 0.0019}}, "undoped_carriers_of_each_sign_per_cm3": {"600 K": 180000000000000.0, "900 K": 2.2e+16}, "fermi_level_above_the_conduction_band_bottom_eV": {"300 K": [-0.05, 0.02, 0.17, 0.48], "600 K": [-0.16, -0.03, 0.15, 0.46], "900 K": [-0.29, -0.11, 0.11, 0.43]}, "conductivity_mass_in_electron_masses": {"300 K": [0.44, 0.45, 0.53, 0.8], "600 K": [0.49, 0.5, 0.56, 0.84], "900 K": [0.55, 0.56, 0.62, 0.9]}, "seebeck_mass_in_electron_masses": {"300 K": [0.41, 0.41, 0.45, 1.0], "600 K": [0.44, 0.45, 0.52, 1.1], "900 K": [0.52, 0.53, 0.62, 1.1]}, "highest_power_factor_over_relaxation_time_1e10_W_per_m_K2_s": {"300 K": 3.8, "600 K": 14, "900 K": 29}, "doping_at_that_power_factor_per_cm3": {"300 K": 5e+20, "600 K": 1e+21, "900 K": 1e+21}, "seebeck_coefficient_at_that_power_factor_microvolt_per_K": {"300 K": -41, "600 K": -65, "900 K": -96}, "with_a_coefficient_of_at_least_100_microvolt_per_K": {"highest_power_factor_over_relaxation_time_1e10_W_per_m_K2_s": {"300 K": 2.5, "600 K": 9.4, "900 K": 28}, "doping_at_that_power_factor_per_cm3": {"300 K": 2e+19, "600 K": 2e+20, "900 K": 9e+20}, "seebeck_coefficient_at_that_power_factor_microvolt_per_K": {"300 K": -132, "600 K": -100, "900 K": -101}}, "gap_of_these_bands_eV": 1.26}, "structure": {"cell": {"a": 5.985, "c": 11.837}, "sites": [["Zn", "2a", 0, 0, 0], ["Ga", "2c", 0, 0.5, 0.25], ["Al", "2b", 0, 0, 0.5], ["Te", "8g", 0.2341, 0.263, 0.6328]], "relaxed_in": "r²SCAN+rVV10", "starting_structure": "a calculated one from the Open Quantum Materials Database"}, "ground_state": {"method": "r²SCAN+rVV10", "program": "dft", "energy_above_hull_meV_per_atom": 1, "magnetic_order": "none"}, "notes_on_the_results": {"notes": ["The bands have a gap of 1.26 eV, against a gap of 1.52 eV without spin–orbit coupling.", "Within 0.3 eV of their bottom, the conduction bands have minima at the zone-boundary point k = (0, 0, 1) (one valley) and at the zone-boundary point k = (0.5, 0.5, 0) (2 valleys, 0.28 eV higher). Here k is in the reciprocal axes of the conventional cell. Valleys with a barrier of under 15 meV between them count as one. Where two bands cross, the interpolation can make the crossing look like a valley.", "The sums count the calculated bands' states within 1.2 eV of the band edges, with BoltzTraP2's limit on the Fermi function's argument (fd._FD_XMAX) set to 60. For the second set, our script finds the mean squared velocity at each energy in bins of 0.005 meV, on up to eight randomly shifted k-meshes.", "BoltzTraP2 interpolated the bands from 188 k-points that symmetry leaves distinct, and misses further points near the edges by about 1 meV. As a check, the sums were repeated with those further points in the interpolation, with other random shifts. That changes the given tables of Seebeck coefficients and conductivities by 1% or less, with a coefficient's size taken as at least 86 μV/K and at most 500.", "The undoped values hang on the gap, and the coefficient above all on the assumption that electrons and holes have the same relaxation time. At 600 and 900 K they hold only for a perfect crystal, since a real one's defects can outnumber so few carriers. At 300 K so few carriers cross the gap that they aren't given.", "The highest power factor is sought among the dopings of 10¹⁷ to 10²¹ per cm³ that give the coefficient the carriers' own sign, and leave the Fermi level within 0.5 eV of the gap. At 600 and 900 K it is still rising at one of those limits. At 300, 600 and 900 K its coefficient is under 100 μV/K in size, so the carriers' own conduction of heat would leave a poor thermoelectric."]}, "run_times": {"this_property": ["r²SCAN single point, 2 runs (7 atoms): 8 s (4×4×4 k-mesh) and 10 s (200 k-points) on 4 vCPUs (AMD EPYC).", "r²SCAN single point with band energies, 2 runs (7 atoms, 4×4×4 k-mesh): 13 s (bands at 27 k-points) and 30 s (bands at 62 k-points) on 4 vCPUs (AMD EPYC).", "r²SCAN+SOC single point with band energies, 4 runs (7 atoms, 4×4×4 k-mesh): from 10 s (bands at 11 k-points) to 43 s (bands at 109 k-points) on 16 vCPUs (Intel Xeon), summing to 1.8 min.", "BoltzTraP2, band interpolation and Boltzmann transport, 2 runs (7 atoms, 14 bands): 27 s (228 irreducible k-points) and 29 s (188 irreducible k-points) on 4 vCPUs (AMD EPYC).", "BoltzTraP2, band interpolation and search for valleys (7 atoms, 14 bands, 188 irreducible k-points): 12 s on 4 vCPUs (AMD EPYC).", "Together these used 37 vCPU-minutes."]}}